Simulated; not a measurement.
{"material": "amorphous SiO₂/largely crystalline HfO₂ with an oxide layer of 50% B and 50% Sc", "family": "dipole layers between amorphous silica and largely crystalline hafnia", "design": {"dopant": "B", "codopant": "Sc", "share": 50}, "added_cations_1e14_per_cm2": {"B": 3.63, "Sc": 3.63}, "method": "Learned potentials made this structure. NEP89 quenched the two films, and PET-MAD relaxed them, and then, with every mass set to 25 u, melted the middle of the stack at 5000 K, held it at 3200 K for 4.5 ps, cooled it to 1400 K in 9 ps and then to 100 K, and relaxed it. r²SCAN at 500 eV (PAW, Γ point, dipole correction) then relaxed it for up to 12 steps, towards 0.12 eV/Å. Atoms tagged 0 stayed where the potentials put them, and those tagged 2 moved as one body. The undoped stacks' and crystalline oxides' values were calculated beforehand in the DFT code, with the same PAW files. A threshold shift is the vacuum step of a blank, which is the same stack with a layer of HfO₂, less this stack's.", "check_against_measurements": "This method missed its check: for six elements, differences between mean shifts were 0.32 V off, where 0.25 was allowed and predicting no change gives 0.44. That supports a large change's direction, and not its size. The other quantities are unchecked. No measured shift was compared for B. Measured with Sc alone, in other stacks: −0.05 V for a whole film of its oxide, with fixed charge taken out (Adachi et al., ECS Transactions 11(4), 157, 2007).", "limits": "There is no silicon channel, gate metal or fixed charge, and the layer was put at the interface by hand. The potentials have no explicit long-range electrostatics. PET-MAD's energies favour large dipoles more than r²SCAN's do, so it probably exaggerates differences between layers. The slab's free faces can set its gap. The melt's height is fixed by an assumed volume for each oxide, which the added thickness mostly repeats.", "note": "This is one small glass. Its step scatters from glass to glass by 0.6 to 1.2 V, depending on the layer, so only the mean of many is a prediction. A state's shares are as the DFT code divides it among the atoms, and another division would give other shares.", "zero_of_the_shifts": "The blank only adds HfO₂ to HfO₂, which should shift nothing, yet its vacuum step lies 0.26 ± 0.05 V from that of the stack with no layer, for an unknown cause. So the zero of these shifts is unsure by about that much, and those from the blank were mostly more negative than the measured ones. This layer's mean shift is negative from the blank and positive from the stack with no layer, so the calculation doesn't show which way it moves a threshold.", "threshold_shift_of_all_cells_V": {"mean": -0.208, "standard_error": 0.075, "cells": 126, "mean_from_the_stack_with_no_layer": 0.061}, "r2SCAN": {"vacuum_step_hafnia_less_silica_eV": -2.247, "slab_gap_eV": 4.233, "highest_filled_state_shares": {"Si": 0.01, "O": 0.94, "Hf": 0.03, "B": 0.0, "Sc": 0.02}, "lowest_empty_state_shares": {"Si": 0.0, "O": 0.4, "Hf": 0.6, "B": 0.0, "Sc": 0.01}, "threshold_shift_V": 0.641, "largest_force_left_eV_per_angstrom": 0.101, "dopants": {"B": {"effective_coordination_number": 2.98, "oxygen_bond_angstrom": 1.369, "share_of_its_oxygens_on_Si": 0.42, "share_of_its_oxygens_on_Hf": 0.5}, "Sc": {"effective_coordination_number": 4.19, "oxygen_bond_angstrom": 2.02, "share_of_its_oxygens_on_Si": 0.33, "share_of_its_oxygens_on_Hf": 0.6}}, "Si_O_Si_bridges": 43, "oxygens_on_one_Si": 10, "O_O_bonds": 0}, "structure_from_the_learned_potentials": {"cell_angstrom": [10.5, 10.5, 29.0], "elements": "Si Si O O Si O O Si O Si Si Si O O O O Si Si O O O O Si O O O O O Si O Si O O O O O Si O Si O Si O O O O O O O O O Si O Si Si Si Si O Si O O O O O Si Si O O O O O O Si O Hf O Hf O O O O O O O O O Hf O Hf Hf O O O O O O Hf Hf O Hf Hf O O O O O O Hf Hf O Hf Hf Hf O O Hf O Hf O O Hf O Hf O O Hf Hf O Hf O O O O O O Hf O O O O Hf O Hf O O O B O O O Sc Sc O B O O O B B O O O O Sc Sc", "tags": "01100001000110100010110101011010010101101011100000010111000111101101010122212111112121121221121211112112222111212221222222221211222111221122111111111111111111111111", "positions_angstrom": [[4.136, 7.156, 6.451], [8.56, 0.865, 10.507], [7.885, 2.35, 10.836], [8.192, 3.64, 8.77], [0.783, 10.255, 6.103], [3.46, 0.611, 9.135], [5.888, 6.121, 8.67], [3.865, 6.393, 11.746], [10.328, 5.417, 8.048], [1.398, 2.364, 6.597], [1.23, 7.497, 6.022], [5.221, 5.412, 14.459], [2.121, 1.025, 15.418], [1.045, 3.868, 6.173], [1.972, 3.752, 9.339], [9.166, 0.664, 8.968], [3.33, 0.616, 7.528], [4.938, 7.411, 9.067], [4.778, 5.974, 13.024], [4.761, 0.127, 6.989], [6.041, 9.318, 12.932], [6.562, 4.486, 14.534], [5.347, 4.935, 7.648], [3.409, 0.166, 11.812], [4.253, 4.158, 8.557], [1.796, 5.22, 14.786], [7.31, 9.97, 7.204], [1.194, 6.351, 10.08], [8.844, 6.78, 10.984], [4.71, 5.647, 6.332], [8.645, 3.689, 10.278], [0.608, 2.029, 7.978], [0.932, 1.259, 5.468], [1.494, 1.454, 10.474], [3.703, 7.352, 8.01], [3.601, 5.024, 10.974], [5.804, 9.42, 7.272], [3.903, 2.537, 10.721], [0.675, 4.306, 13.985], [8.168, 1.87, 6.823], [0.887, 2.582, 9.506], [9.794, 10.191, 6.7], [9.769, 0.702, 11.576], [7.466, 10.228, 10.874], [10.111, 6.998, 12.001], [0.265, 6.257, 5.579], [1.03, 7.616, 7.652], [5.348, 8.243, 6.204], [2.071, 10.156, 7.122], [5.714, 8.797, 8.776], [7.937, 3.423, 7.196], [10.194, 3.292, 10.294], [8.584, 0.428, 7.446], [3.08, 1.123, 10.608], [3.468, 3.858, 9.906], [1.033, 6.269, 11.711], [6.418, 3.913, 7.019], [10.377, 4.962, 6.486], [2.784, 7.264, 5.594], [4.534, 7.383, 10.646], [9.377, 7.324, 9.515], [8.431, 5.174, 10.923], [1.129, 2.744, 14.096], [0.256, 6.779, 8.817], [7.416, 9.186, 12.152], [4.035, 4.502, 15.261], [2.973, 2.084, 6.898], [7.634, 7.674, 11.541], [0.846, 8.879, 5.252], [0.812, 4.813, 12.452], [8.918, 4.305, 6.241], [9.383, 0.525, 13.15], [3.52, 0.358, 23.684], [10.139, 7.356, 22.22], [6.006, 2.106, 21.92], [8.597, 5.637, 19.547], [6.003, 5.605, 21.928], [4.235, 8.745, 17.794], [9.349, 8.625, 17.944], [10.071, 2.489, 17.938], [7.382, 1.5, 18.276], [1.463, 8.328, 16.606], [0.754, 9.104, 21.928], [7.859, 6.846, 15.265], [0.752, 5.607, 21.934], [0.794, 4.011, 18.188], [8.631, 9.576, 13.194], [2.226, 2.107, 23.312], [3.413, 9.325, 19.564], [8.768, 3.855, 23.689], [8.729, 2.111, 21.725], [7.224, 1.091, 15.991], [9.465, 0.321, 20.037], [3.482, 2.113, 21.728], [4.681, 5.632, 18.153], [10.139, 3.856, 22.217], [3.612, 2.006, 19.468], [2.255, 3.773, 16.62], [8.373, 5.138, 16.025], [8.912, 2.191, 19.523], [6.004, 9.105, 21.925], [5.468, 6.72, 15.392], [10.038, 3.994, 20.026], [3.48, 9.104, 21.732], [3.517, 3.856, 23.687], [8.726, 5.605, 21.732], [2.225, 5.605, 23.317], [2.885, 9.63, 16.246], [6.643, 9.345, 18.933], [8.494, 8.985, 19.632], [2.225, 9.104, 23.316], [0.554, 7.611, 18.153], [8.768, 0.358, 23.679], [8.766, 7.356, 23.69], [7.474, 9.104, 23.313], [9.85, 7.238, 20.066], [10.142, 0.356, 22.212], [6.327, 3.855, 23.738], [3.477, 5.605, 21.73], [7.476, 2.107, 23.309], [3.516, 7.355, 23.685], [4.892, 0.356, 22.214], [6.329, 0.358, 23.738], [1.077, 3.854, 23.744], [3.34, 5.484, 19.644], [7.474, 5.604, 23.315], [9.755, 5.474, 17.657], [5.974, 4.056, 18.354], [1.079, 0.357, 23.738], [1.076, 7.358, 23.748], [6.326, 7.356, 23.741], [0.21, 0.523, 14.109], [4.508, 0.438, 16.45], [4.44, 7.365, 20.03], [4.888, 3.856, 22.213], [8.728, 9.102, 21.73], [4.767, 3.896, 20.068], [1.672, 8.531, 19.445], [0.754, 2.108, 21.925], [4.889, 7.354, 22.214], [2.28, 3.586, 19.485], [5.858, 7.422, 18.408], [7.274, 7.145, 19.854], [2.636, 0.526, 18.617], [4.654, 2.644, 17.781], [2.666, 4.585, 15.599], [7.159, 5.731, 17.758], [7.395, 3.329, 16.72], [2.412, 6.929, 12.261], [3.822, 2.177, 15.873], [6.167, 10.237, 17.204], [4.679, 0.418, 20.152], [1.119, 1.43, 14.544], [9.756, 4.525, 14.753], [6.587, 8.357, 16.578], [8.385, 1.72, 13.572], [7.45, 1.962, 16.992], [6.659, 7.355, 15.658], [3.515, 9.119, 14.563], [7.512, 3.847, 19.619], [4.953, 1.798, 14.208], [1.703, 5.897, 18.591], [4.472, 10.354, 13.39], [6.823, 2.41, 14.395]]}, "structure_after_r2SCAN": {"cell_angstrom": [10.5, 10.5, 29.0], "elements": "Si Si O O Si O O Si O Si Si Si O O O O Si Si O O O O Si O O O O O Si O Si O O O O O Si O Si O Si O O O O O O O O O Si O Si Si Si Si O Si O O O O O Si Si O O O O O O Si O Hf O Hf O O O O O O O O O Hf O Hf Hf O O O O O O Hf Hf O Hf Hf O O O O O O Hf Hf O Hf Hf Hf O O Hf O Hf O O Hf O Hf O O Hf Hf O Hf O O O O O O Hf O O O O Hf O Hf O O O B O O O Sc Sc O B O O O B B O O O O Sc Sc", "tags": "01100001000110100010110101011010010101101011100000010111000111101101010122212111112121121221121211112112222111212221222222221211222111221122111111111111111111111111", "positions_angstrom": [[4.136, 7.156, 6.451], [8.579, 0.847, 10.498], [7.888, 2.327, 10.849], [8.192, 3.64, 8.77], [0.783, 10.255, 6.103], [3.46, 0.611, 9.135], [5.888, 6.121, 8.67], [3.897, 6.416, 11.73], [10.328, 5.417, 8.048], [1.398, 2.364, 6.597], [1.23, 7.497, 6.022], [5.382, 5.448, 14.362], [2.334, 1.008, 15.238], [1.045, 3.868, 6.173], [1.976, 3.761, 9.361], [9.166, 0.664, 8.968], [3.33, 0.616, 7.528], [4.938, 7.411, 9.067], [4.882, 6.017, 12.958], [4.761, 0.127, 6.989], [6.202, 9.339, 13.048], [6.74, 4.544, 14.378], [5.347, 4.935, 7.648], [3.511, 0.193, 11.809], [4.253, 4.158, 8.557], [1.995, 5.188, 14.644], [7.31, 9.97, 7.204], [1.24, 6.382, 10.05], [8.883, 6.745, 11.015], [4.71, 5.647, 6.332], [8.653, 3.666, 10.274], [0.608, 2.029, 7.978], [0.932, 1.259, 5.468], [1.542, 1.475, 10.5], [3.703, 7.352, 8.01], [3.623, 5.042, 10.976], [5.804, 9.42, 7.272], [3.944, 2.556, 10.713], [0.848, 4.282, 13.872], [8.168, 1.87, 6.823], [0.908, 2.574, 9.51], [9.794, 10.191, 6.7], [9.844, 0.663, 11.484], [7.517, 10.198, 10.914], [10.163, 6.948, 12.015], [0.265, 6.257, 5.579], [1.03, 7.616, 7.652], [5.348, 8.243, 6.204], [2.071, 10.156, 7.122], [5.714, 8.797, 8.776], [7.937, 3.423, 7.196], [10.193, 3.25, 10.292], [8.584, 0.428, 7.446], [3.128, 1.14, 10.61], [3.478, 3.874, 9.91], [1.099, 6.275, 11.671], [6.418, 3.913, 7.019], [10.377, 4.962, 6.486], [2.784, 7.264, 5.594], [4.555, 7.415, 10.643], [9.386, 7.303, 9.545], [8.453, 5.143, 10.949], [1.298, 2.725, 13.972], [0.256, 6.779, 8.817], [7.533, 9.17, 12.199], [4.236, 4.517, 15.178], [2.973, 2.084, 6.898], [7.696, 7.647, 11.613], [0.846, 8.879, 5.252], [0.938, 4.783, 12.344], [8.918, 4.305, 6.241], [9.562, 0.51, 13.074], [3.642, 0.406, 23.493], [10.262, 7.404, 22.03], [6.128, 2.155, 21.73], [8.738, 5.689, 19.36], [6.126, 5.654, 21.737], [4.352, 8.751, 17.606], [9.486, 8.697, 17.761], [10.263, 2.515, 17.77], [7.595, 1.517, 18.057], [1.571, 8.297, 16.388], [0.876, 9.153, 21.737], [8.04, 6.914, 15.07], [0.874, 5.655, 21.743], [0.944, 4.069, 18.02], [8.784, 9.582, 13.182], [2.349, 2.155, 23.122], [3.554, 9.361, 19.369], [8.89, 3.903, 23.498], [8.851, 2.16, 21.534], [7.33, 1.193, 15.772], [9.613, 0.369, 19.861], [3.604, 2.162, 21.538], [4.833, 5.661, 17.972], [10.261, 3.904, 22.026], [3.77, 2.044, 19.274], [2.437, 3.761, 16.489], [8.526, 5.2, 15.84], [9.082, 2.232, 19.325], [6.126, 9.154, 21.734], [5.654, 6.74, 15.31], [10.189, 4.048, 19.84], [3.602, 9.152, 21.541], [3.64, 3.904, 23.496], [8.848, 5.653, 21.541], [2.348, 5.653, 23.126], [3.011, 9.59, 16.069], [6.768, 9.396, 18.737], [8.622, 9.037, 19.439], [2.348, 9.153, 23.125], [0.68, 7.655, 17.962], [8.89, 0.407, 23.488], [8.889, 7.404, 23.5], [7.597, 9.153, 23.122], [9.982, 7.292, 19.88], [10.265, 0.405, 22.021], [6.449, 3.903, 23.547], [3.599, 5.653, 21.54], [7.599, 2.155, 23.118], [3.639, 7.403, 23.494], [5.014, 0.405, 22.023], [6.451, 0.406, 23.547], [1.199, 3.903, 23.553], [3.496, 5.526, 19.454], [7.597, 5.653, 23.124], [9.91, 5.535, 17.497], [6.132, 4.096, 18.163], [1.202, 0.405, 23.548], [1.199, 7.406, 23.557], [6.449, 7.405, 23.55], [0.436, 0.478, 13.951], [4.691, 0.383, 16.15], [4.576, 7.41, 19.839], [5.011, 3.904, 22.022], [8.851, 9.15, 21.539], [4.923, 3.933, 19.873], [1.79, 8.631, 19.224], [0.877, 2.156, 21.734], [5.012, 7.402, 22.024], [2.435, 3.628, 19.301], [5.996, 7.468, 18.189], [7.407, 7.195, 19.649], [2.818, 0.583, 18.384], [4.875, 2.613, 17.6], [2.859, 4.577, 15.478], [7.313, 5.779, 17.569], [7.591, 3.398, 16.567], [2.454, 6.955, 12.254], [4.017, 2.169, 15.705], [6.359, 10.308, 16.997], [4.81, 0.46, 19.969], [1.32, 1.408, 14.382], [9.944, 4.521, 14.66], [6.77, 8.434, 16.386], [8.659, 1.767, 13.517], [7.617, 2.029, 16.785], [6.848, 7.42, 15.481], [3.616, 9.026, 14.409], [7.668, 3.886, 19.423], [5.126, 1.877, 14.033], [1.86, 5.952, 18.424], [4.596, 10.366, 13.37], [6.997, 2.47, 14.13]]}, "run_times": ["melt and quench of 2 cells with the learned potential PET-MAD, 64 runs (164 atoms): 2,344 to 6,112 s each on 4 vCPUs (AMD EPYC, Intel Xeon).", "r²SCAN relaxation, 128 runs (164 atoms): 100 to 1,274 s each on 16 vCPUs (AMD EPYC, Intel Xeon).", "HSE06 single point, 4 runs (164 atoms): 484 to 896 s each on 16 vCPUs (AMD EPYC, Intel Xeon)."]}